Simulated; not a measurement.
{"formula": "Y3MgRhIr2Zn2", "space_group": "Amm2", "property": "orbital make-up of the electronic states", "method": {"name": "r²SCAN, with Löwdin's projections of the states", "program": "our DFT code", "known_error": "In our tests on 61 crystals, our DFT code and VASP agreed within 0.05 eV on a centre and 1 point on a share nine times in ten, but another choice of orbitals often changes a share by 10 to 60% of itself, and typically moves a centre by 0.1 eV, or by 0.3 for an early metal's d and 0.7 for a metal's p."}, "notes": ["Our DFT code projects the states on free atoms' orbitals, made orthogonal by Löwdin's method, and our own script averages over energy, so counts and shares are approximate.", "A shell's centre is the mean energy of the middle 80% of its filled states, over all its element's atoms, and its marks are the means around their 10% and 90% points. Its count includes its share of the bonds, so a formally empty shell has one too.", "In our tests against measurement (in arXiv:1505.05245 and arXiv:2007.11150), r²SCAN put the d states of Zn and Cd 1.6 to 3.2 eV too high.", "Energies are from the Fermi level, and states are counted down to −12 eV, or −17 for Y 4d and Zn 3d. A shell may have gaps between its marks, so its centre is a mean and needn't be a level. Weight in a distant band can pull a mark far out, and the centre too.", "Densities of states are of both spins, and are converged to about 5%, except beside narrow peaks and in dips. Those at the Fermi level are averaged over about 0.1 eV, so beside a steep edge they take in its tail.", "The rest of the states lies in shells that aren't named, such as most elements' outer s, or in no orbital, as between the atoms. Most metals' empty p shells aren't projected on, so their neighbours' counts and shares take in part of that weight.", "The d shell of Y is wide enough to take in part of the neighbours' states, so its weight in the filled states and at the Fermi level can be too high.", "These states are calculated without spin–orbit coupling, which would split Ir 5d."], "structure": {"cell": {"a": 3.953, "b": 12.367, "c": 7.115}, "sites": [["Y", "2a", 0, 0, 0], ["Y", "4d", 0, 0.21, 0.3955], ["Mg", "2b", 0.5, 0, 0.3623], ["Rh", "2a", 0, 0, 0.6113], ["Ir", "4e", 0.5, 0.1666, 0.1007], ["Zn", "4e", 0.5, 0.1238, 0.7194]], "relaxed_in": "r²SCAN", "starting_structure": "a calculated one from the Open Quantum Materials Database"}, "values": {"filled_shells": {"Y 4d": {"electrons_per_atom": 2.2, "centre_eV": -2.72, "lower_mark_eV": -4.9, "upper_mark_eV": -0.6}, "Rh 4d": {"electrons_per_atom": 8.8, "centre_eV": -2.32, "lower_mark_eV": -3.7, "upper_mark_eV": -1.4}, "Ir 5d": {"electrons_per_atom": 8.3, "centre_eV": -2.5, "lower_mark_eV": -3.6, "upper_mark_eV": -1.5}, "Zn 3d": {"electrons_per_atom": 10.0, "centre_eV": -7.25, "lower_mark_eV": -7.4, "upper_mark_eV": -7.1}}, "states_at_the_fermi_level_per_eV_per_atom": 0.48, "mean_states_per_eV_per_atom_in_ranges_from_the_fermi_level": {"−1.5 to 0 eV": 0.42, "−0.3 to 0 eV": 0.36, "0 to 0.3 eV": 0.61, "0 to 1.5 eV": 0.66}, "shares_at_the_fermi_level_percent": {"Y 4d": 42, "Ir 5d": 15, "Rh 4d": 6, "the rest": 37}, "states_at_the_fermi_level_per_eV_per_atom_of_its_element": {"Y 4d": 0.6, "Rh 4d": 0.26, "Ir 5d": 0.33, "Zn 3d": 0.009}}, "ground_state": {"method": "r²SCAN", "program": "our DFT code", "energy_above_hull_meV_per_atom": 7, "magnetic_order": "none"}, "notes_on_the_results": {"notes": ["Within 1.5 eV of the Fermi level the density of states, per eV and atom and averaged over about 0.1 eV, is highest (0.74) at +0.65 eV. Within 1.5 eV of the Fermi level it is lowest (0.24) at −0.35 eV."]}, "run_times": {"this_property": ["Our DFT code, r²SCAN single point with density of states (9 atoms, 324 k-points, 2,057-point k-mesh for the density of states): 65 s on 16 vCPUs (AMD EPYC)."]}}